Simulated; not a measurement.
{"material": "amorphous SiO₂/largely crystalline HfO₂ with an oxide layer of 75% Ti and 25% Ho", "family": "dipole layers between amorphous silica and largely crystalline hafnia", "design": {"dopant": "Ho", "codopant": "Ti", "share": 75}, "added_cations_1e14_per_cm2": {"Ho": 1.81, "Ti": 5.44}, "method": "Learned potentials made this structure. NEP89 quenched the two films, and PET-MAD relaxed them, and then, with every mass set to 25 u, melted the middle of the stack at 5000 K, held it at 3200 K for 4.5 ps, cooled it to 1400 K in 9 ps and then to 100 K, and relaxed it. r²SCAN in our DFT code at 500 eV (PAW, Γ point, dipole correction) then relaxed it for up to 12 steps, towards 0.12 eV/Å. Atoms tagged 0 stayed where the potentials put them, and those tagged 2 moved as one body. The undoped stacks' and crystalline oxides' values were calculated beforehand in our DFT code, with the same PAW files. A threshold shift is the vacuum step of a blank, which is the same stack with a layer of HfO₂, less this stack's. The learned potential is poor for open 4f shells, so it melted Y in place of Ho, and only the DFT relaxation tells the two apart. There Ho is trivalent, with its 4f electrons held in the core, so their levels are left out of the gap.", "check_against_measurements": "This method missed its check: for six elements, differences between mean shifts were 0.32 V off, where 0.25 was allowed and predicting no change gives 0.44. That supports a large change's direction, and not its size. The other quantities are unchecked. No measured shift was compared for Ho. Measured with Ti alone, in other stacks: about +0.25 V for 1 nm of its oxide (Maeng et al., Applied Physics Letters 96, 082905, 2010).", "limits": "There is no silicon channel, gate metal or fixed charge, and the layer was put at the interface by hand. The potentials have no explicit long-range electrostatics. PET-MAD's energies favour large dipoles more than r²SCAN's do, so it probably exaggerates differences between layers. The slab's free faces can set its gap. The melt's height is fixed by an assumed volume for each oxide, which the added thickness mostly repeats.", "note": "This is one small glass. Its step scatters from glass to glass by 0.6 to 1.2 V, depending on the layer, so only the mean of many is a prediction. A state's shares are as our DFT code divides it among the atoms, and another division would give other shares.", "caution": "Some of these results are doubtful; see the notes after them.", "zero_of_the_shifts": "The blank only adds HfO₂ to HfO₂, which should shift nothing, yet its vacuum step lies 0.26 ± 0.05 V from that of the stack with no layer, for an unknown cause. So the zero of these shifts is unsure by about that much, and those from the blank were mostly more negative than the measured ones. This layer's mean shift is negative from the blank and positive from the stack with no layer, so the calculation doesn't show which way it moves a threshold.", "threshold_shift_of_all_cells_V": {"mean": -0.212, "standard_error": 0.063, "cells": 127, "mean_from_the_stack_with_no_layer": 0.057}, "r2SCAN": {"vacuum_step_hafnia_less_silica_eV": -0.613, "slab_gap_eV": 3.076, "highest_filled_state_shares": {"O": 0.95, "Si": 0.0, "Hf": 0.05, "Ti": 0.0, "Ho": 0.0}, "lowest_empty_state_shares": {"O": 0.17, "Si": 0.0, "Hf": 0.01, "Ti": 0.81, "Ho": 0.0}, "threshold_shift_V": -0.184, "largest_force_left_eV_per_angstrom": 0.067, "dopants": {"Ho": {"effective_coordination_number": 5.82, "oxygen_bond_angstrom": 2.251, "share_of_its_oxygens_on_Si": 0.0, "share_of_its_oxygens_on_Hf": 0.75}, "Ti": {"effective_coordination_number": 4.63, "oxygen_bond_angstrom": 1.9, "share_of_its_oxygens_on_Si": 0.14, "share_of_its_oxygens_on_Hf": 0.59}}, "Si_O_Si_bridges": 47, "oxygens_on_one_Si": 2, "O_O_bonds": 0}, "structure_from_the_learned_potentials": {"cell_angstrom": [10.5, 10.5, 29.0], "elements": "O Si O O Si O O O Si O O O Si Si O O Si O O Si Si Si O O O O O O O Si Si O O Si O Si Si O Si O O O O O O O Si O O Si O Si O Si O Si O O O Si O O O Si O O Si Si O O O O O O Hf O O Hf O Hf O Hf O O Hf O O O O O O Hf O O Hf Hf O O Hf O Hf O O O O O O Hf Hf Hf O Hf O Hf Hf O Hf O O O O Hf O O O Hf Hf O O Hf O O O Hf O O Hf O O O Hf O O O O O O O Ti Ti O Ti Ti O O O Ho O O Ho Ti O O O O Ti O", "tags": "11101001111001111000000001101101110011010000100011111010011010010000101122212222121121212211212111112211211111222112112211221221122212111222122111111111111111111111111", "positions_angstrom": [[0.514, 8.528, 12.342], [9.76, 9.513, 12.007], [5.981, 6.184, 9.121], [5.727, 4.44, 7.335], [4.983, 8.917, 11.213], [9.86, 3.636, 5.935], [4.069, 10.345, 7.674], [10.166, 0.516, 12.498], [0.71, 1.604, 11.875], [6.851, 3.89, 9.724], [5.8, 8.105, 12.327], [3.89, 1.062, 5.331], [5.192, 7.603, 6.119], [6.079, 1.154, 10.775], [0.899, 4.74, 10.036], [3.236, 5.749, 9.154], [1.631, 5.999, 9.276], [2.062, 2.992, 5.684], [9.553, 6.292, 6.093], [6.739, 4.906, 8.492], [4.602, 10.347, 6.128], [10.162, 10.208, 6.561], [0.714, 2.523, 7.871], [4.682, 3.587, 5.247], [3.867, 2.398, 7.59], [7.756, 7.664, 10.575], [9.542, 7.317, 14.706], [0.279, 1.008, 5.764], [8.931, 2.337, 9.138], [8.486, 8.62, 9.433], [3.622, 2.554, 5.97], [1.445, 7.235, 10.32], [4.856, 1.581, 11.775], [7.391, 7.771, 12.184], [6.201, 0.14, 6.296], [4.479, 6.776, 8.963], [1.333, 7.19, 11.938], [0.597, 1.448, 10.278], [4.22, 1.172, 8.616], [3.213, 0.966, 9.866], [7.399, 4.626, 5.359], [4.439, 8.884, 5.421], [8.222, 4.952, 7.806], [5.248, 6.187, 5.324], [5.68, 1.492, 9.233], [1.017, 6.368, 7.8], [5.783, 4.693, 5.742], [9.318, 7.638, 8.429], [9.427, 9.539, 10.407], [0.066, 4.483, 11.428], [3.705, 9.71, 11.805], [3.468, 0.778, 11.469], [9.498, 4.442, 14.366], [8.778, 4.847, 6.259], [6.114, 10.032, 10.784], [7.301, 9.563, 6.798], [8.658, 9.953, 6.02], [0.297, 5.876, 12.312], [2.687, 6.844, 12.727], [10.303, 7.266, 7.184], [7.447, 1.892, 11.216], [10.142, 0.188, 8.115], [4.367, 7.405, 7.489], [8.106, 3.085, 10.307], [7.586, 9.566, 8.401], [0.325, 8.695, 6.53], [10.347, 1.604, 8.882], [0.586, 2.57, 6.256], [9.017, 4.173, 11.082], [6.732, 8.081, 6.396], [8.63, 4.971, 17.922], [4.429, 7.99, 10.029], [8.72, 9.44, 21.739], [5.221, 6.717, 21.938], [1.722, 8.191, 23.324], [6.966, 0.005, 19.923], [3.463, 1.796, 23.748], [10.468, 0.355, 22.218], [5.214, 4.188, 21.741], [10.468, 5.604, 22.224], [8.36, 1.954, 16.533], [5.223, 8.191, 23.328], [3.283, 5.378, 20.12], [0.1, 5.555, 16.412], [6.969, 0.353, 22.225], [5.097, 7.805, 17.895], [6.967, 1.793, 23.753], [5.441, 2.172, 17.422], [10.471, 9.486, 23.691], [1.719, 6.717, 21.936], [0.048, 8.037, 19.792], [8.742, 3.955, 19.713], [1.717, 1.467, 21.932], [8.858, 7.613, 17.959], [8.715, 2.94, 23.329], [1.705, 9.335, 19.6], [3.45, 0.04, 20.018], [4.826, 5.206, 14.346], [6.978, 0.945, 17.845], [3.385, 8.03, 19.72], [1.715, 2.939, 23.325], [6.974, 9.487, 23.701], [3.291, 5.614, 16.436], [8.217, 2.196, 18.992], [3.47, 7.047, 23.748], [0.214, 9.696, 15.94], [3.216, 2.577, 19.319], [6.97, 6.444, 18.295], [10.17, 1.378, 18.117], [3.533, 6.377, 18.426], [10.467, 1.792, 23.749], [3.469, 5.604, 22.223], [8.72, 6.718, 21.937], [3.557, 1.241, 17.971], [1.862, 3.849, 19.772], [8.718, 1.47, 21.935], [0.023, 6.492, 18.362], [1.66, 7.84, 17.838], [3.473, 9.489, 23.699], [10.472, 7.045, 23.752], [10.388, 5.331, 20.04], [8.746, 9.11, 19.633], [5.226, 9.438, 21.743], [5.219, 1.466, 21.939], [7.265, 5.341, 20.034], [8.722, 8.191, 23.325], [6.968, 5.602, 22.226], [5.296, 5.312, 18.078], [1.871, 7.543, 15.091], [3.468, 0.353, 22.222], [6.958, 4.235, 23.702], [1.725, 9.438, 21.738], [6.976, 7.21, 16.168], [5.215, 2.941, 23.327], [5.124, 10.345, 18.093], [0.126, 2.8, 19.494], [5.162, 9.133, 19.676], [8.709, 4.19, 21.744], [6.972, 7.043, 23.753], [1.715, 4.188, 21.742], [8.925, 3.848, 16.151], [10.46, 4.235, 23.698], [3.464, 4.238, 23.699], [4.762, 7.611, 14.984], [1.609, 0.309, 18.046], [3.495, 9.747, 16.223], [0.531, 3.166, 12.246], [6.686, 9.95, 16.175], [0.032, 5.918, 14.544], [5.178, 8.876, 16.325], [10.395, 0.088, 20.009], [1.759, 8.934, 16.232], [3.266, 6.356, 14.506], [1.725, 5.089, 18.186], [2.965, 2.841, 16.582], [7.423, 6.486, 13.17], [8.67, 8.834, 15.981], [2.219, 1.262, 12.332], [6.944, 7.976, 19.65], [4.939, 4.005, 16.365], [6.414, 6.178, 14.701], [0.273, 2.95, 16.803], [7.013, 4.634, 15.629], [8.812, 10.249, 17.938], [1.852, 4.88, 14.593], [1.746, 4.245, 16.342], [8.397, 8.968, 12.751]]}, "structure_after_r2SCAN": {"cell_angstrom": [10.5, 10.5, 29.0], "elements": "O Si O O Si O O O Si O O O Si Si O O Si O O Si Si Si O O O O O O O Si Si O O Si O Si Si O Si O O O O O O O Si O O Si O Si O Si O Si O O O Si O O O Si O O Si Si O O O O O O Hf O O Hf O Hf O Hf O O Hf O O O O O O Hf O O Hf Hf O O Hf O Hf O O O O O O Hf Hf Hf O Hf O Hf Hf O Hf O O O O Hf O O O Hf Hf O O Hf O O O Hf O O Hf O O O Hf O O O O O O O Ti Ti O Ti Ti O O O Ho O O Ho Ti O O O O Ti O", "tags": "11101001111001111000000001101101110011010000100011111010011010010000101122212222121121212211212111112211211111222112112211221221122212111222122111111111111111111111111", "positions_angstrom": [[0.518, 8.539, 12.3], [9.754, 9.518, 11.996], [5.983, 6.186, 9.115], [5.727, 4.44, 7.335], [4.975, 8.916, 11.213], [9.86, 3.636, 5.935], [4.069, 10.345, 7.674], [10.156, 0.522, 12.493], [0.708, 1.6, 11.867], [6.837, 3.877, 9.71], [5.814, 8.117, 12.319], [3.89, 1.062, 5.331], [5.192, 7.603, 6.119], [6.072, 1.151, 10.77], [0.914, 4.721, 9.992], [3.241, 5.744, 9.148], [1.637, 5.993, 9.257], [2.062, 2.992, 5.684], [9.553, 6.292, 6.093], [6.739, 4.906, 8.492], [4.602, 10.347, 6.128], [10.162, 10.208, 6.561], [0.714, 2.523, 7.871], [4.682, 3.587, 5.247], [3.867, 2.398, 7.59], [7.758, 7.665, 10.548], [9.526, 7.267, 14.571], [0.279, 1.008, 5.764], [8.921, 2.321, 9.12], [8.492, 8.628, 9.424], [3.622, 2.554, 5.97], [1.406, 7.249, 10.257], [4.855, 1.582, 11.776], [7.396, 7.758, 12.149], [6.201, 0.14, 6.296], [4.479, 6.776, 8.963], [1.307, 7.194, 11.871], [0.6, 1.432, 10.27], [4.22, 1.172, 8.616], [3.217, 0.968, 9.869], [7.399, 4.626, 5.359], [4.439, 8.884, 5.421], [8.222, 4.952, 7.806], [5.248, 6.187, 5.324], [5.68, 1.494, 9.226], [1.017, 6.368, 7.8], [5.783, 4.693, 5.742], [9.318, 7.638, 8.429], [9.418, 9.554, 10.4], [0.063, 4.474, 11.368], [3.705, 9.712, 11.816], [3.465, 0.779, 11.473], [9.386, 4.367, 14.175], [8.778, 4.847, 6.259], [6.096, 10.03, 10.763], [7.301, 9.563, 6.798], [8.658, 9.953, 6.02], [0.258, 5.885, 12.221], [2.677, 6.81, 12.598], [10.303, 7.266, 7.184], [7.442, 1.886, 11.204], [10.142, 0.188, 8.115], [4.367, 7.405, 7.489], [8.094, 3.071, 10.286], [7.586, 9.566, 8.401], [0.325, 8.695, 6.53], [10.347, 1.604, 8.882], [0.586, 2.57, 6.256], [9.017, 4.167, 11.028], [6.732, 8.081, 6.396], [8.576, 4.863, 17.722], [4.422, 7.983, 10.034], [8.653, 9.288, 21.526], [5.154, 6.566, 21.725], [1.654, 8.04, 23.111], [6.916, -0.126, 19.719], [3.396, 1.644, 23.534], [10.4, 0.203, 22.004], [5.147, 4.036, 21.528], [10.4, 5.452, 22.011], [8.266, 1.845, 16.282], [5.156, 8.039, 23.115], [3.226, 5.232, 19.896], [0.027, 5.433, 16.229], [6.902, 0.202, 22.012], [5.007, 7.712, 17.693], [6.899, 1.641, 23.54], [5.363, 2.063, 17.169], [10.404, 9.335, 23.478], [1.652, 6.565, 21.723], [-0.011, 7.908, 19.601], [8.694, 3.828, 19.505], [1.65, 1.316, 21.719], [8.807, 7.51, 17.767], [8.648, 2.788, 23.116], [1.649, 9.203, 19.396], [3.391, -0.094, 19.786], [4.755, 5.13, 14.169], [6.923, 0.861, 17.616], [3.323, 7.895, 19.533], [1.648, 2.788, 23.112], [6.907, 9.335, 23.488], [3.219, 5.493, 16.239], [8.151, 2.087, 18.76], [3.403, 6.896, 23.534], [0.143, 9.642, 15.739], [3.094, 2.437, 19.032], [6.922, 6.305, 18.102], [10.124, 1.247, 17.903], [3.468, 6.263, 18.226], [10.4, 1.641, 23.536], [3.401, 5.452, 22.01], [8.652, 6.566, 21.724], [3.503, 1.096, 17.702], [1.791, 3.727, 19.555], [8.65, 1.319, 21.722], [-0.031, 6.386, 18.175], [1.598, 7.752, 17.644], [3.406, 9.338, 23.486], [10.405, 6.893, 23.539], [10.334, 5.197, 19.833], [8.677, 8.993, 19.424], [5.159, 9.286, 21.53], [5.152, 1.315, 21.726], [7.194, 5.198, 19.816], [8.654, 8.039, 23.112], [6.901, 5.451, 22.013], [5.226, 5.212, 17.844], [1.848, 7.498, 14.956], [3.401, 0.202, 22.009], [6.891, 4.084, 23.489], [1.658, 9.287, 21.525], [6.937, 7.129, 16.002], [5.148, 2.79, 23.114], [5.097, 10.232, 17.882], [0.062, 2.677, 19.26], [5.104, 9.014, 19.468], [8.642, 4.038, 21.531], [6.905, 6.892, 23.54], [1.648, 4.037, 21.529], [8.837, 3.731, 15.954], [10.393, 4.084, 23.485], [3.396, 4.087, 23.486], [4.7, 7.512, 14.857], [1.542, 0.17, 17.82], [3.433, 9.741, 16.05], [0.539, 3.17, 12.197], [6.63, 9.846, 15.949], [-0.054, 5.824, 14.394], [5.109, 8.818, 16.158], [10.33, -0.039, 19.791], [1.693, 8.9, 16.064], [3.212, 6.261, 14.37], [1.657, 4.981, 17.974], [2.897, 2.727, 16.322], [7.416, 6.436, 13.073], [8.609, 8.746, 15.834], [2.214, 1.261, 12.334], [6.878, 7.843, 19.437], [4.873, 3.9, 16.148], [6.34, 6.118, 14.565], [0.197, 2.835, 16.591], [6.926, 4.558, 15.476], [8.742, 10.14, 17.721], [1.772, 4.814, 14.4], [1.678, 4.124, 16.139], [8.395, 8.956, 12.736]]}, "notes_on_the_results": {"known_limit": "Where our DFT code holds a lanthanide's 4f shell in the core, it uses pslibrary's PAW files with an added f projector. That projector was set by agreement with VASP, so a repeat in VASP isn't wholly independent. "}, "run_times": ["melt and quench of 2 cells with the learned potential PET-MAD, 64 runs (167 atoms): 1,998 to 6,622 s each on 4 vCPUs (AMD EPYC, Intel Xeon).", "r²SCAN relaxation in our DFT code, 128 runs (167 atoms): 124 to 1,223 s each on 16 vCPUs (AMD EPYC, Intel Xeon).", "HSE06 single point in our DFT code, 4 runs (167 atoms): 518 to 1,206 s each on 16 vCPUs (AMD EPYC, Intel Xeon)."]}